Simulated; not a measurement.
{"formula": "BaMgO2", "space_group": "P4/nmm", "property": "point defect", "of": {"defect": "Li on Mg's site"}, "method": {"name": "DD-RSH-CAM supercell at one k-point, with the atoms held where r²SCAN left them after a search in PBEsol, and corrected for its size", "program": "VASP 6.6.1, with our DFT code for the band gap and the permittivities, and pydefect 0.10.1 for the correction", "known_error": "Four deep acceptors' levels were 0.4 to 1.2 eV deeper than measured."}, "notes": ["Charges from +3 to −1 were calculated, in a supercell of 64 atoms whose images lie 11.1 Å apart. There, at one mean-value k-point, away from Γ, VASP relaxed 15 defect structures with PBEsol, and then, with r²SCAN, the best at each charge that the defect held. A relaxation stops, often at its first step in the second functional, once it is predicted to gain under 4 meV more in the first or 8 meV in the second, and that gain is counted. One that runs out of steps may have up to 50 meV left. The size correction (after Kumagai and Oba) uses a static permittivity of 19.3 to 19.4 by axis.", "VASP then ran DD-RSH-CAM on four of the defect's structures and on the perfect cell, with the atoms held. Those are the states that were stable in r²SCAN or might become so, and the hybrid hasn't tested any other charge. The valence-band top is the perfect cell's highest level, moved by r²SCAN's step from its k-point to the true top, and the gap of 5.7 eV is DD-RSH-CAM's by our DFT code. DD-RSH-CAM's share of exact exchange falls from 100% at short range to 27% at long range, which is the inverse of the crystal's electronic permittivity, and is half way between at 0.3 Å.", "This Li has no valence electron left to give once the defect's charge is −1, so at +1 the further holes are on the host's atoms. Only the nearest neighbours are listed, so longer bonds may be left out.", "The remaining notes are on the crystal's structure and ground state.", "The gap in r²SCAN is typically 20 to 30% too narrow, by our tests."], "caution": "Some of these results are doubtful; see the notes after them.", "values": {"host_band_gap_eV": 5.67, "stable_charges": [1, 0, -1], "further_charges_may_be_stable": true, "transition_levels": [{"charges": "+1/0", "above_valence_band_eV": 1.57, "below_conduction_band_eV": 4.09}, {"charges": "0/-1", "above_valence_band_eV": 1.76, "below_conduction_band_eV": 3.9}]}, "structure": {"origin_choice": 2, "cell": {"a": 3.935, "c": 7.799}, "sites": [["Ba", "2c", 0.25, 0.25, 0.3227], ["Mg", "2c", 0.25, 0.25, 0.921], ["O", "2a", 0.75, 0.25, 0], ["O", "2c", 0.25, 0.25, 0.6609]], "relaxed_in": "r²SCAN", "starting_structure": "a calculated one from the Alexandria database"}, "ground_state": {"method": "r²SCAN", "program": "our DFT code", "energy_above_hull_meV_per_atom": 35, "magnetic_order": "none"}, "notes_on_the_results": {"notes": ["As the Fermi level rises through the gap, the defect's charge goes from +1 to 0, then −1. (+1/0) lies 1.57 eV above the valence-band top and 4.09 eV below the conduction-band bottom. (0/−1) lies 1.76 eV above the valence-band top and 3.90 eV below the conduction-band bottom.", "Counting from the valence-band top, the study from r²SCAN's energies, in HSE06's gap of 4.2 eV, has (0/−1) at 1.20 eV. That puts (0/−1) 2.98 eV below HSE06's conduction-band bottom. That study's energy at a charge of 0 isn't plain r²SCAN's, whose self-interaction tends to spread a carrier. The trapped hole's energy is taken from its orbital, as calculated in the same structure without that carrier.", "At a charge of −1, it has 5 O at 2.14 Å, where Mg had 5 O at 2.03 to 2.06 Å. At a charge of 0, with one unpaired electron and 72% of the atoms' spin on two O, it has 5 O at 2.05 to 2.21 Å, where Mg had 5 O at 2.03 to 2.06 Å. At a charge of +1, it has 5 O at 1.89 to 2.18 Å, where Mg had 5 O at 2.03 to 2.06 Å, and lies 0.3 Å off the site, and one O atom has moved 1.3 Å off its site, and two O have formed a bond of 1.53 Å.", "At a charge of +1, DD-RSH-CAM leaves a force of 1.2 eV/Å, net of any in the perfect cell, on an atom, so that state might gain up to some tenths of an eV by relaxing. With self-interaction taken out, the study in r²SCAN traps a hole 1.20 eV from the valence-band top, at a charge of 0. Methods can differ by half an eV or more on such a carrier, even on one structure.", "No starting structure put a second hole into the first one's distortion, so a state with two may lie lower than any here, which would deepen its level or add one.", "The charge 0 is stable by only 0.09 eV, which is within this method's error, so it may not be stable at all. In the study in r²SCAN, the last hole at a charge of +1 is bound hardly more deeply, if at all, than one that traps itself in the perfect crystal, which gains 0.67 eV with its self-interaction avoided. So it may belong or pass to the host, and that charge may not be stable. In our tests on nine oxides of Zn, Cd or main-group metals, DD-RSH-CAM's gap was always wider than the measured one, by 0.7 eV on average. So this gap may be too wide, and levels may lie nearer one edge or both than is given."]}, "run_times": {"this_property": ["Our DFT code, r²SCAN DFPT permittivity and Born charges with their ground state (8 atoms, 64 k-points, further k-points of its own for the field's response): 19 s on 4 vCPUs (AMD EPYC).", "Our DFT code, RPA@r²SCAN dielectric matrix at one q-point with its ground state (8 atoms, 4 k-points, 1,084 empty bands, 150 eV screening cutoff): 19 s on 16 vCPUs (Intel Xeon).", "Our DFT code, DD-RSH-CAM single point (8 atoms, 75 k-points): 23 s on 16 vCPUs (Intel Xeon).", "Our DFT code, DD-RSH-CAM's screened stand-in single point with band energies (8 atoms, 75 k-points, bands at 3 k-points): 35 s on 16 vCPUs (Intel Xeon).", "Our DFT code, r²SCAN single point (8 atoms, 64 k-points): 3 s on 4 vCPUs (AMD EPYC).", "Our DFT code, HSE06 single point with band energies (8 atoms, 75 k-points, bands at 3 k-points): 34 s on 16 vCPUs (Intel Xeon).", "Our DFT code, r²SCAN single point with band energies (8 atoms, 144 k-points, bands at 4 k-points): 4 s on 4 vCPUs (AMD EPYC).", "Our DFT code, r²SCAN DFPT Γ-point phonons, permittivity and Born charges with their ground state (8 atoms, 64 k-points, further k-points of its own for the field's response): 36 s on 4 vCPUs (AMD EPYC).", "pydefect, finite-size charge corrections, 20 runs: 2 to 3 s each on 4 vCPUs, summing to 42 s.", "Its runs, timed or not, include those on the perfect crystal, and the semilocal search for the defect's structures."]}}